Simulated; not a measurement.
{"formula": "EuAu2GaAl", "space_group": "P4/nmm", "property": "plasma frequency and Fermi velocity", "method": {"name": "r²SCAN", "program": "The DFT code and BoltzTraP2 26.3.1", "known_error": "In our tests on 28 metals, its plasma frequencies missed the measured ones by 13% in the median and were mostly too high, most of all in the magnets Fe and FeSn, at 1.7 and 2.6 times the measured."}, "notes": ["BoltzTraP2 interpolated the bands from 4329 irreducible k-points. The sums over the Fermi surface are at 300 K, without spin–orbit coupling. The plasma frequency is Drude's, unscreened. All electrons are taken to have one mean free path λ, which isn't calculated. Correlations that make electrons heavier are left out.", "These are the figures of the magnetic order that is given, and can change much with that order.", "The remaining notes are on the crystal's structure and ground state.", "r²SCAN puts Eu's filled 4f levels too high, which narrows the gap of a compound of divalent Eu or closes it, and its volume can be 5% too small.", "r²SCAN can choose the wrong magnetic order in a metal."], "caution": "The crystal's structure or ground state is in some doubt; see the notes after the results.", "structure": {"origin_choice": 2, "cell": {"a": 4.396, "c": 10.668}, "sites": [["Eu", "2c", 0.25, 0.25, 0.2462], ["Au", "2a", 0.75, 0.25, 0], ["Au", "2c", 0.25, 0.25, 0.6283], ["Ga", "2c", 0.25, 0.25, 0.8672], ["Al", "2b", 0.75, 0.25, 0.5]], "relaxed_in": "r²SCAN", "starting_structure": "a calculated one from the Open Quantum Materials Database"}, "values": {"plasma_frequency_eV": 3.88, "rms_fermi_velocity_1e5_m_per_s": 4.52, "resistivity_times_mean_free_path_1e-16_ohm_m2": 15.6, "lowest_plasma_frequency_eV": 2.64, "highest_plasma_frequency_eV": 4.37, "resistivity_times_mean_free_path_along_best_axis_1e-16_ohm_m2": 12.5, "resistivity_times_mean_free_path_along_worst_axis_1e-16_ohm_m2": 30.4}, "ground_state": {"method": "r²SCAN", "program": "dft", "energy_above_hull_meV_per_atom": 0, "magnetic_order": "antiferromagnetic"}, "notes_on_the_results": {"notes": ["The plasma frequency is 4.37 eV in the ab plane and 2.64 along c, with a root mean square of 3.88. On their own k-mesh, these sums have 0.58 states per eV and atom at the Fermi level.", "The resistivity times λ is 12.5 × 10⁻¹⁶ Ω m² in the ab plane and 30.4 along c, with a harmonic mean of 15.6.", "The remaining notes are on the crystal's structure and ground state.", "Spin–orbit coupling takes the ground state's density of states at the Fermi level from 0.63 to 0.89 per eV per atom. So large a change may come from a sharp peak, and is then unreliable."]}, "run_times": {"this_property": ["r²SCAN single point with band energies, 25 runs (20 atoms, 216 k-points, spin-polarised): from 70 s (bands at 393 k-points) to 7.2 min (bands at 320 k-points) on 16 vCPUs, summing to 68 min.", "BoltzTraP2, band interpolation and Boltzmann transport, 5 runs (20 atoms, 44 bands): from 8 s (50 irreducible k-points) to 40 s (1,573 irreducible k-points) on 4 vCPUs (AMD EPYC), summing to 1.7 min.", "BoltzTraP2, band interpolation and Boltzmann transport (20 atoms, 44 bands, 4,329 irreducible k-points): 87 s on 32 vCPUs (Intel Xeon).", "Together these used 19 vCPU-hours."]}}